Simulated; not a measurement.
{"formula": "Cr2MnC2", "space_group": "Cmcm", "property": "relaxed structure and formation energy", "method": {"name": "r²SCAN", "program": "dft", "known_error": "On magnetic metals in our tests, it missed measured formation enthalpies by 0.08 eV per atom and volumes by 2% on average. Its competing phases and elements may have used any of our builds. Put on one zero, their energies agreed within 0.13 meV per atom in nine of ten, but about one magnetic run in fifty ended in another state."}, "notes": ["A learned potential took the relaxation's first steps, and DFT finished it. No distortion of lower symmetry was looked for, except any that an order of spins or orbitals brings, so the crystal may be unstable against one.", "The hull is built from a list of measured and predicted phases of these elements, in the same method. Most of those were relaxed by a learned potential and then loosely by DFT, which in a few left the potential's cell as it was.", "In our tests the cohesive energies of 22 transition metals missed by 0.4 eV per atom on average, and a compound carries its elements' errors in proportion.", "The states at the Fermi level are averaged over about 0.1 eV.", "A label such as C1 counts that element's sites, in the structure's order.", "Our list of phases has no other structure of this formula, so none was compared.", "r²SCAN puts the magnetic metals Cr, Fe and Co too low in energy beside many of their compounds, so one that has been made can seem unstable, most of all where that element is among its competing phases. In our tests, the formation energies of CoSb, Co₂P, Zr₂Co, HfCo₂, FeGe, FeSi and Cr₃Si lay about 0.1 to 0.2 eV per atom above measured ones, but those of Pt's alloys with Cr or Fe (CrPt₃, FePt, FePt₃ and Fe₃Pt) lay about as far below.", "r²SCAN can give a metal moments that are too large, or that the real one lacks, and can choose the wrong order."], "structure": {"cell": {"a": 2.821, "b": 9.155, "c": 7.039}, "sites": [["Cr", "8f", 0, 0.3599, 0.0718], ["Mn", "4c", 0, 0.1017, 0.25], ["C", "4a", 0, 0, 0], ["C", "4c", 0, 0.7456, 0.25]], "relaxed_in": "r²SCAN", "before_relaxation": {"source": "a calculated one from the Alexandria database", "space_group": "Cmcm", "cell": {"a": 2.827, "b": 9.168, "c": 6.858}, "sites": [["Cr", "8f", 0, 0.358, 0.0716], ["Mn", "4c", 0, 0.1009, 0.25], ["C", "4a", 0, 0, 0], ["C", "4c", 0, 0.7438, 0.25]]}}, "values": {"formation_energy_eV_per_atom": 0.042, "energy_above_hull_meV_per_atom": 68, "cohesive_energy_eV_per_atom": 5.04, "band_gap_eV": 0.0, "states_at_fermi_level_per_eV_per_atom": 0.56, "unenhanced_sommerfeld_coefficient_mJ_per_K2_per_mol_of_atoms": 1.31, "density_g_per_cm3": 6.69, "volume_Å3_per_atom": 9.09, "magnetic_order": "antiferromagnetic", "kind_of_order_is_decided_in_this_method": true, "net_moment_μB_per_formula_unit": 0.0, "dimensions_of_bonding": 3, "is_polar": false, "nearest_neighbours_Å": {"Mn–C": 1.93, "Cr–C": 1.97}, "neighbours": {"Cr": "5 C (2 at 1.97, 2 at 2.16 and 1 at 2.46 Å), 6 Cr at 2.51 to 2.82 Å and 5 Mn (1 at 2.68, 2 at 2.69 and 2 at 2.91 Å)", "Mn": "4 C (2 at 1.93 and 2 at 1.99 Å), 10 Cr (2 at 2.68, 4 at 2.69 and 4 at 2.91 Å) and 2 Mn at 2.82 Å", "C1": "4 Cr at 1.97 Å and 2 Mn at 1.99 Å", "C2": "2 Mn at 1.93 Å (94° apart) and 6 Cr (4 at 2.16 and 2 at 2.46 Å)"}, "lowest_mixture_of_other_formulas": [{"formula": "Cr3C2", "space_group": "Pnma", "share_of_atoms": 0.667, "formation_energy_eV_per_atom": -0.004, "structure_is_from": "the Materials Project"}, {"formula": "Mn2C", "space_group": "Pnnm", "share_of_atoms": 0.3, "formation_energy_eV_per_atom": -0.077, "structure_is_by_analogy": true}, {"formula": "C", "share_of_atoms": 0.033}], "energy_above_that_mixture_meV_per_atom": 68}, "notes_on_the_results": {"notes": ["Through its 5 C, Cr shares edges with 6 Cr and 3 Mn, and corners with 9 Cr (Cr–C–Cr 122 to 180°) and 4 Mn. Through its 4 C, Mn shares edges with 6 Cr, and corners with 8 Cr and 4 Mn (Mn–C–Mn 94 to 180°).", "The formation energy is relative to antiferromagnetic bcc Cr, antiferromagnetic δ-Mn (lower in r²SCAN than its usual form) and graphite."]}, "run_times": {"relaxation_and_ground_state": ["The learned potential PET-OMat, first guess at the structure, which DFT may not use (10 atoms): 11 s on 4 vCPUs (AMD EPYC).", "r²SCAN single point, 14 runs (10 atoms): from 9 s (432 k-points, light settings) to 40 s (432 k-points, spin-polarised, light settings) on 4 vCPUs (AMD EPYC), summing to 5.6 min.", "r²SCAN single point, 21 runs (spin-polarised): from 9 s (20 atoms, 216 k-points, light settings) to 23 s (10 atoms, 960 k-points) on 16 vCPUs (AMD EPYC), summing to 5.5 min.", "r²SCAN relaxation, 8 runs (spin-polarised): from 19 s (10 atoms, 432 k-points, 7 steps) to 50 s (10 atoms, 432 k-points, 14 steps) on 16 vCPUs, summing to 3.7 min.", "r²SCAN single point, 2 runs (10 atoms, spin-polarised): 2.6 min (96 k-points) and 3.8 min (432 k-points, light settings) on 4 vCPUs (AMD EPYC).", "r²SCAN relaxation, with its SCF unconverged (10 atoms, 432 k-points, spin-polarised, 2 steps): 2.1 min on 16 vCPUs (AMD EPYC).", "r²SCAN relaxation (10 atoms, 432 k-points, spin-polarised, 14 steps): 13 min on 16 vCPUs (AMD EPYC).", "r²SCAN single point with band energies (20 atoms, 480 k-points, bands at 234 k-points, spin-polarised): 42 s on 16 vCPUs (AMD EPYC).", "Together these used 7.6 vCPU-hours."]}}